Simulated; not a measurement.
{"formula": "Tl2CaMgCl6", "space_group": "C2/m", "property": "Bader charges", "method": {"name": "r²SCAN+rVV10, with Bader's analysis of the density", "program": "our DFT code", "known_error": "In our tests on over 100 crystals, our DFT code's and VASP's mean charges of an element differed by 0.01 e in the median, and by about 0.3 e at most, in perchlorates, where our DFT code's match a calculation with all the electrons."}, "notes": ["A Bader charge is not an oxidation state: in a salt it's usually smaller, and in an alloy it also counts how the atoms share the space.", "Our own script averages the atoms' charges, and gives any maximum of the density on a bond between two like atoms of a non-metal or metalloid to those atoms.", "The values leave out spin–orbit coupling.", "The remaining notes are on the crystal's structure and ground state.", "Without spin–orbit coupling, the gap in r²SCAN+rVV10 of a halide of Tl or Pb is typically about 10% too narrow.", "With spin–orbit coupling a gap in r²SCAN+rVV10 is usually too narrow, so it needn't be nearer the real one than the gap without."], "structure": {"cell": {"a": 12.372, "b": 7.157, "c": 7.312, "beta": 125.46}, "sites": [["Tl", "4i", 0.2467, 0, 0.7357], ["Ca", "2a", 0, 0, 0], ["Mg", "2d", 0, 0.5, 0.5], ["Cl", "4i", 0.2609, 0, 0.1867], ["Cl", "8j", 0.0412, 0.2572, 0.3029]], "relaxed_in": "r²SCAN+rVV10", "starting_structure": "a calculated one from the Alexandria database"}, "values": {"mean_charges_e": {"Tl": 0.78, "Ca": 1.59, "Mg": 1.75, "Cl": -0.82}, "mean_basin_volumes_Å3": {"Tl": 31.6, "Ca": 12.7, "Mg": 5.4, "Cl": 30.4}}, "ground_state": {"method": "r²SCAN+rVV10", "program": "our DFT code", "energy_above_hull_meV_per_atom": 14, "magnetic_order": "none"}, "run_times": {"this_property": ["Our DFT code, r²SCAN+rVV10 single point with Bader charges (10 atoms, 144 k-points): 47 s on 4 vCPUs (Intel Xeon)."]}}